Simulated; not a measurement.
{"material": "amorphous SiO₂/largely crystalline HfO₂ with an oxide layer of 75% Lu and 25% Gd", "family": "dipole layers between amorphous silica and largely crystalline hafnia", "design": {"dopant": "Lu", "codopant": "Gd", "share": 25}, "added_cations_1e14_per_cm2": {"Gd": 1.81, "Lu": 5.44}, "method": "Learned potentials made this structure. NEP89 quenched the two films, and PET-MAD relaxed them, and then, with every mass set to 25 u, melted the middle of the stack at 5000 K, held it at 3200 K for 4.5 ps, cooled it to 1400 K in 9 ps and then to 100 K, and relaxed it. r²SCAN in VASP at 420 eV (PAW, Γ point, dipole correction) then relaxed it for up to 12 steps, towards 0.12 eV/Å. Atoms tagged 0 stayed where the potentials put them, and those tagged 2 moved as one body. A threshold shift is the vacuum step of a blank, which is the same stack with a layer of HfO₂, less this stack's. The learned potential is poor for open 4f shells, so it melted Y in place of Gd, and only the DFT relaxation tells the two apart. There Gd is trivalent, with its 4f electrons held in the core, so their levels are left out of the gap. Our DFT code has no PAW file of Eu, Gd or Yb with 4f in the core, so VASP calculated these cells. The undoped ones are our DFT code's.", "check_against_measurements": "This method missed its check: for six elements, differences between mean shifts were 0.32 V off, where 0.25 was allowed and predicting no change gives 0.44. That supports a large change's direction, and not its size. The other quantities are unchecked. Measured with Gd alone, in other stacks: about −0.35 V from a cap of unknown dose, though +0.11 V without the gate's silicon overlayer (Caraveo-Frescas et al., Applied Physics Letters, 2012). No measured shift was compared for Lu.", "limits": "There is no silicon channel, gate metal or fixed charge, and the layer was put at the interface by hand. The potentials have no explicit long-range electrostatics. PET-MAD's energies favour large dipoles more than r²SCAN's do, so it probably exaggerates differences between layers. The slab's free faces can set its gap. The melt's height is fixed by an assumed volume for each oxide, which the added thickness mostly repeats.", "note": "This is one small glass. Its step scatters from glass to glass by 0.6 to 1.2 V, depending on the layer, so only the mean of many is a prediction. A state's shares are of its weight inside VASP's PAW spheres, and another division would give other shares.", "zero_of_the_shifts": "The blank only adds HfO₂ to HfO₂, which should shift nothing, yet its vacuum step lies 0.26 ± 0.05 V from that of the stack with no layer, for an unknown cause. So the zero of these shifts is unsure by about that much, and those from the blank were mostly more negative than the measured ones.", "threshold_shift_of_all_cells_V": {"mean": -0.373, "standard_error": 0.072, "cells": 128, "mean_from_the_stack_with_no_layer": -0.108}, "r2SCAN": {"vacuum_step_hafnia_less_silica_eV": -0.345, "slab_gap_eV": 4.196, "highest_filled_state_shares": {"O": 0.94, "Si": 0.0, "Hf": 0.06, "Lu": 0.0, "Gd": 0.0}, "lowest_empty_state_shares": {"O": 0.39, "Si": 0.17, "Hf": 0.15, "Lu": 0.2, "Gd": 0.1}, "threshold_shift_V": -1.214, "largest_force_left_eV_per_angstrom": 0.125, "dopants": {"Gd": {"effective_coordination_number": 4.28, "oxygen_bond_angstrom": 2.241, "share_of_its_oxygens_on_Si": 0.38, "share_of_its_oxygens_on_Hf": 0.62}, "Lu": {"effective_coordination_number": 5.04, "oxygen_bond_angstrom": 2.181, "share_of_its_oxygens_on_Si": 0.48, "share_of_its_oxygens_on_Hf": 0.61}}, "Si_O_Si_bridges": 41, "oxygens_on_one_Si": 14, "O_O_bonds": 0}, "structure_from_the_learned_potentials": {"cell_angstrom": [10.5, 10.5, 29.0], "elements": "O O Si O O O O Si Si O O Si O O O Si O O Si Si Si O O Si O O O Si O O Si Si O O O O O Si Si O O O Si Si O O Si O O Si O O O O O O O O O Si O Si Si O O O O Si Si O O Si O Hf O Hf O Hf Hf O O Hf Hf O O O O Hf O O O O O O O Hf O Hf O Hf O Hf O O Hf O O Hf O O O Hf O Hf O O O O O Hf O O O Hf O O O O Hf Hf O Hf Hf Hf O O O Hf O O O O O Hf O Lu Lu O O O Gd O O O Lu O O O O Lu O Gd Lu Lu", "tags": "01110100010100111001001000001100110001001010111011101010000110101111011111221112112122221122211211111212211122222222111112111212122112122221122211111111111111111111", "positions_angstrom": [[2.293, 9.936, 7.068], [7.645, 0.563, 10.055], [5.214, 7.554, 12.045], [2.84, 5.44, 10.576], [10.026, 10.475, 7.273], [1.166, 9.067, 11.955], [7.614, 9.796, 5.964], [3.198, 8.731, 6.473], [0.568, 2.601, 8.541], [0.851, 2.861, 17.182], [9.346, 1.275, 5.176], [10.459, 1.481, 17.469], [1.461, 1.271, 8.548], [9.196, 4.045, 5.307], [1.021, 2.872, 14.565], [6.61, 6.169, 9.64], [4.336, 10.074, 14.939], [6.15, 9.936, 8.12], [1.002, 10.329, 7.967], [7.55, 4.123, 11.582], [3.392, 6.002, 7.35], [3.493, 7.612, 7.626], [9.487, 7.64, 11.842], [0.441, 7.893, 5.673], [5.853, 1.203, 6.158], [0.282, 7.858, 7.315], [1.754, 5.787, 7.416], [6.083, 5.442, 6.615], [8.075, 6.834, 9.797], [4.877, 0.483, 10.216], [0.398, 6.431, 8.125], [9.341, 2.633, 6.097], [6.769, 4.643, 10.238], [3.634, 2.856, 10.295], [2.081, 8.043, 5.401], [0.166, 2.857, 6.999], [4.703, 9.292, 5.992], [2.981, 4.177, 9.597], [6.062, 10.117, 6.503], [10.09, 9.16, 5.092], [5.543, 2.081, 14.817], [6.029, 2.026, 8.619], [1.946, 2.786, 15.868], [9.2, 10.286, 5.868], [0.84, 9.512, 9.37], [1.461, 3.762, 9.184], [0.901, 10.181, 10.841], [9.614, 5.577, 7.529], [10.081, 0.598, 11.155], [3.755, 1.394, 10.98], [9.68, 2.395, 9.372], [6.267, 6.156, 8.058], [3.575, 7.234, 12.353], [4.55, 5.86, 6.148], [2.332, 0.536, 11.06], [10.116, 6.56, 5.161], [7.469, 5.895, 5.842], [5.995, 3.833, 6.619], [8.076, 2.392, 7.076], [6.195, 0.572, 9.287], [4.149, 1.334, 12.544], [9.087, 5.544, 5.953], [8.904, 1.525, 10.497], [3.85, 4.76, 8.319], [5.098, 9.165, 12.263], [3.137, 4.621, 13.01], [5.532, 7.031, 10.514], [2.662, 5.855, 12.139], [6.465, 2.39, 7.101], [8.233, 2.607, 11.525], [0.15, 6.431, 9.722], [9.342, 6.517, 10.746], [7.616, 0.29, 14.597], [6.191, 3.1, 18.573], [4.727, 0.482, 21.899], [8.219, 1.744, 23.478], [9.97, 9.853, 20.279], [0.534, 6.684, 16.849], [4.755, 1.038, 16.456], [6.465, 2.895, 23.906], [9.497, 1.116, 16.25], [8.217, 0.291, 19.701], [9.965, 4.329, 22.375], [3.098, 3.943, 15.875], [4.726, 5.732, 21.893], [9.972, 0.453, 23.852], [1.216, 0.487, 21.894], [4.721, 6.991, 23.475], [1.06, 0.282, 17.768], [9.642, 1.56, 18.879], [9.975, 8.144, 23.905], [8.222, 8.46, 22.091], [4.724, 8.458, 22.086], [6.363, 9.58, 20.158], [5.221, 5.529, 15.44], [4.72, 1.744, 23.478], [6.409, 4.417, 20.251], [4.906, 5.772, 19.784], [4.5, 7.109, 18.305], [3.746, 5.745, 16.805], [10.039, 4.442, 20.181], [1.217, 1.744, 23.476], [2.978, 10.009, 20.146], [1.216, 3.211, 22.085], [1.218, 6.995, 23.471], [1.779, 2.234, 19.659], [3.079, 4.738, 20.262], [1.383, 4.123, 19.405], [6.476, 0.453, 23.849], [4.719, 3.206, 22.083], [2.968, 5.702, 23.837], [9.972, 9.581, 22.378], [8.215, 5.737, 21.894], [2.968, 4.325, 22.372], [8.216, 3.21, 22.087], [1.21, 5.735, 21.891], [1.513, 9.143, 14.354], [4.407, 1.855, 18.384], [7.825, 4.123, 18.054], [0.158, 7.824, 13.47], [6.799, 6.818, 19.431], [2.969, 8.142, 23.903], [4.922, 9.911, 17.821], [4.809, 0.397, 19.706], [1.814, 5.347, 17.861], [6.47, 5.702, 23.851], [8.525, 4.256, 14.716], [6.469, 8.143, 23.908], [6.294, 8.342, 18.177], [6.475, 9.577, 22.38], [8.227, 0.486, 21.896], [1.195, 0.402, 19.815], [8.374, 5.425, 19.409], [6.468, 4.328, 22.377], [8.932, 7.996, 14.429], [9.967, 2.896, 23.905], [2.969, 0.452, 23.845], [8.221, 6.992, 23.479], [2.968, 2.893, 23.903], [6.611, 1.842, 17.054], [6.598, 1.599, 19.863], [1.221, 8.461, 22.081], [9.966, 5.703, 23.847], [2.972, 9.577, 22.378], [2.536, 7.344, 16.405], [7.84, 2.278, 15.405], [2.117, 9.452, 16.293], [9.53, 6.356, 18.125], [1.117, 6.171, 12.537], [6.542, 4.124, 12.816], [7.308, 6.329, 14.794], [2.757, 1.362, 16.025], [6.228, 6.929, 13.082], [8.965, 5.083, 11.62], [5.826, 0.252, 13.562], [0.142, 8.599, 16.662], [0.253, 6.171, 14.959], [4.798, 4.56, 18.174], [7.916, 9.679, 18.09], [3.038, 9.676, 12.979], [6.99, 7.869, 16.407], [10.419, 4.448, 13.699], [8.64, 9.424, 16.002], [4.777, 3.951, 14.043]]}, "structure_after_r2SCAN": {"cell_angstrom": [10.5, 10.5, 29.0], "elements": "O O Si O O O O Si Si O O Si O O O Si O O Si Si Si O O Si O O O Si O O Si Si O O O O O Si Si O O O Si Si O O Si O O Si O O O O O O O O O Si O Si Si O O O O Si Si O O Si O Hf O Hf O Hf Hf O O Hf Hf O O O O Hf O O O O O O O Hf O Hf O Hf O Hf O O Hf O O Hf O O O Hf O Hf O O O O O Hf O O O Hf O O O O Hf Hf O Hf Hf Hf O O O Hf O O O O O Hf O Lu Lu O O O Gd O O O Lu O O O O Lu O Gd Lu Lu", "tags": "01110100010100111001001000001100110001001010111011101010000110101111011111221112112122221122211211111212211122222222111112111212122112122221122211111111111111111111", "positions_angstrom": [[2.293, 9.936, 7.068], [7.672, 0.545, 10.022], [5.487, 7.615, 12.032], [2.936, 5.46, 10.572], [10.026, 10.475, 7.273], [1.306, 9.09, 11.934], [7.614, 9.796, 5.964], [3.198, 8.731, 6.473], [0.568, 2.601, 8.541], [1.279, 2.928, 17.144], [9.346, 1.275, 5.176], [10.895, 1.541, 17.417], [1.461, 1.271, 8.548], [9.196, 4.045, 5.307], [1.525, 2.914, 14.555], [6.727, 6.162, 9.624], [4.676, 10.112, 15.014], [6.15, 9.936, 8.12], [1.002, 10.329, 7.967], [7.702, 4.126, 11.578], [3.392, 6.002, 7.35], [3.493, 7.612, 7.626], [9.714, 7.509, 11.92], [0.441, 7.893, 5.673], [5.853, 1.203, 6.158], [0.282, 7.858, 7.315], [1.754, 5.787, 7.416], [6.083, 5.442, 6.615], [8.199, 6.825, 9.804], [4.867, 0.468, 10.17], [0.398, 6.431, 8.125], [9.341, 2.633, 6.097], [6.887, 4.642, 10.237], [3.679, 2.874, 10.321], [2.081, 8.043, 5.401], [0.166, 2.857, 6.999], [4.703, 9.292, 5.992], [3.01, 4.179, 9.611], [6.062, 10.117, 6.503], [10.09, 9.16, 5.092], [5.877, 2.132, 14.765], [6.029, 2.026, 8.619], [2.411, 2.869, 15.894], [9.2, 10.286, 5.868], [0.872, 9.508, 9.368], [1.484, 3.745, 9.207], [0.97, 10.192, 10.835], [9.614, 5.577, 7.529], [10.117, 0.57, 11.15], [3.81, 1.407, 10.986], [9.69, 2.381, 9.373], [6.267, 6.156, 8.058], [3.827, 7.319, 12.308], [4.55, 5.86, 6.148], [2.371, 0.582, 11.026], [10.116, 6.56, 5.161], [7.469, 5.895, 5.842], [5.995, 3.833, 6.619], [8.076, 2.392, 7.076], [6.206, 0.568, 9.286], [4.256, 1.237, 12.526], [9.087, 5.544, 5.953], [8.929, 1.492, 10.494], [3.85, 4.76, 8.319], [5.384, 9.223, 12.24], [3.566, 4.703, 12.968], [5.694, 7.069, 10.495], [2.962, 5.902, 12.137], [6.465, 2.39, 7.101], [8.257, 2.559, 11.524], [0.25, 6.417, 9.715], [9.467, 6.476, 10.761], [7.872, 0.284, 14.627], [6.758, 3.201, 18.54], [5.34, 0.557, 21.85], [8.832, 1.818, 23.429], [10.579, 9.955, 20.239], [0.997, 6.804, 16.876], [5.216, 1.103, 16.495], [7.078, 2.97, 23.858], [9.937, 1.169, 16.169], [8.794, 0.332, 19.68], [10.578, 4.404, 22.326], [3.53, 4.063, 15.897], [5.339, 5.806, 21.844], [10.585, 0.528, 23.803], [1.828, 0.562, 21.845], [5.334, 7.066, 23.426], [1.508, 0.344, 17.73], [10.041, 1.644, 18.792], [10.587, 8.219, 23.856], [8.835, 8.534, 22.043], [5.337, 8.533, 22.037], [6.956, 9.648, 20.15], [5.608, 5.64, 15.459], [5.333, 1.819, 23.429], [6.985, 4.477, 20.227], [5.492, 5.837, 19.765], [5.03, 7.19, 18.334], [4.199, 5.864, 16.884], [10.596, 4.508, 20.169], [1.829, 1.819, 23.428], [3.58, 10.1, 20.112], [1.829, 3.286, 22.036], [1.831, 7.07, 23.423], [2.244, 2.314, 19.588], [3.679, 4.776, 20.237], [1.946, 4.226, 19.434], [7.088, 0.528, 23.8], [5.332, 3.28, 22.034], [3.581, 5.777, 23.788], [10.585, 9.656, 22.329], [8.828, 5.812, 21.846], [3.58, 4.4, 22.324], [8.829, 3.285, 22.038], [1.823, 5.81, 21.843], [1.949, 9.078, 14.28], [4.941, 1.938, 18.403], [8.37, 4.24, 18.04], [0.473, 7.839, 13.485], [7.345, 6.876, 19.427], [3.582, 8.216, 23.854], [5.525, 10.008, 17.832], [5.422, 0.483, 19.687], [2.299, 5.427, 17.869], [7.082, 5.777, 23.802], [8.89, 4.23, 14.671], [7.082, 8.218, 23.859], [6.841, 8.409, 18.199], [7.088, 9.652, 22.332], [8.84, 0.561, 21.847], [1.81, 0.457, 19.766], [8.934, 5.499, 19.426], [7.08, 4.403, 22.328], [9.289, 8.102, 14.415], [10.58, 2.97, 23.856], [3.582, 0.527, 23.796], [8.834, 7.066, 23.43], [3.581, 2.968, 23.854], [7.054, 1.992, 16.97], [7.188, 1.659, 19.776], [1.834, 8.536, 22.032], [10.578, 5.778, 23.798], [3.585, 9.652, 22.329], [2.988, 7.472, 16.479], [8.228, 2.268, 15.31], [2.555, 9.543, 16.179], [10.074, 6.512, 18.214], [1.444, 6.205, 12.611], [6.78, 4.217, 12.866], [7.683, 6.39, 14.766], [3.242, 1.472, 16.094], [6.519, 6.989, 13.046], [9.143, 5.005, 11.536], [6.061, 0.29, 13.604], [0.579, 8.692, 16.555], [0.564, 6.218, 15.034], [5.351, 4.649, 18.145], [8.458, 9.727, 18.068], [3.282, 9.632, 12.803], [7.472, 7.92, 16.426], [10.813, 4.46, 13.741], [9.058, 9.493, 15.986], [5.095, 4.051, 14.154]]}, "run_times": ["melt and quench of 2 cells with the learned potential PET-MAD, 64 runs (164 atoms): 4,223 to 5,994 s each on 4 vCPUs (AMD EPYC).", "r²SCAN relaxation in VASP, 128 runs (164 atoms): 2,207 to 19,687 s each on 16 vCPUs (AMD EPYC, Intel Xeon).", "HSE06 single point in VASP, 4 runs (164 atoms): 1,446 to 2,193 s each on 16 vCPUs (AMD EPYC)."]}